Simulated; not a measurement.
{"formula": "Na3Cd2RuO6", "space_group": "C2/m", "property": "magnetic ground state among collinear orders", "method": {"name": "r²SCAN", "program": "dft", "known_error": "On insulators without a U in our tests, it told rightly whether a magnet has a net moment or is an antiferromagnet in 124 of 135, missed measured ordered moments by 0.4 μB on average, and gave an order to 9 of 22 that really have none. Its competing phases and elements may have used any of our builds. Put on one zero, their energies agreed within 0.13 meV per atom in nine of ten, but about one magnetic run in fifty ended in another state."}, "notes": ["The moments are spins alone, and a site's is that within a sphere whose radius is about 0.4 of its atom's shortest bond. That holds only a third to three quarters of a 4d or 5d ion's spin.", "A label such as O1 counts that element's sites, in the structure's order."], "caution": "Some of these results are doubtful; see the notes after them.", "values": {"magnetic_order": "antiferromagnetic", "kind_of_order_is_decided_in_this_method": true, "net_moment_μB_per_formula_unit": 0.0, "site_moments_μB": {"Ru": [1.64, -1.64], "O1": [0.09, -0.09], "O2": [0.08, -0.08]}, "list_of_orders": [{"order": "spins opposed in half of the Ru–Ru pairs at 5.64 Å, all at 5.66 Å and all at 5.68 Å", "energy_meV_per_magnetic_atom": -37}, {"order": "the ground state's order (spins opposed in half of the Ru–Ru pairs at 5.64 Å, all at 5.66 Å and none at 5.68 Å)", "energy_meV_per_magnetic_atom": -37}, {"order": "spins opposed in all of the Ru–Ru pairs at 5.64 Å, none at 5.66 Å and all at 5.68 Å", "energy_meV_per_magnetic_atom": -35}, {"order": "spins opposed in all of the Ru–Ru pairs at 5.64 Å, none at 5.66 Å and none at 5.68 Å", "energy_meV_per_magnetic_atom": -32}, {"order": "parallel spins", "energy_meV_per_magnetic_atom": 0}]}, "structure": {"cell": {"a": 5.658, "b": 9.763, "c": 5.675, "beta": 109.98}, "sites": [["Na", "2a", 0, 0, 0], ["Na", "4g", 0, 0.3337, 0], ["Cd", "4h", 0, 0.1671, 0.5], ["Ru", "2d", 0, 0.5, 0.5], ["O", "4i", 0.2821, 0, 0.707], ["O", "8j", 0.2162, 0.3552, 0.7158]], "relaxed_in": "r²SCAN", "starting_structure": "a calculated one, made by putting other elements into a structure from the Materials Project or the Crystallography Open Database and relaxing it with the learned potential PET-OMat"}, "ground_state": {"method": "r²SCAN", "program": "dft", "energy_above_hull_meV_per_atom": 12}, "notes_on_the_results": {"notes": ["By their coarse meshes of k-points, the list's energies can be several meV off.", "Spins are opposed in half of the Ru–Ru pairs at 5.64 Å and in all at 5.66 Å. The spins form alternating (110) layers, 4.7 Å apart.", "This is the lowest state found from seven collinear starts. The list's distances and energies, per Ru, are from rougher runs with fewer k-points, on the structure relaxed from parallel spins. With the two compared states relaxed and with the full k-points, this state lies 37 meV per Ru below parallel spins. The list leaves out further states, from −3.1 up.", "By our own fit to the orders' energies, the Ru–Ru pairs at 5.64 Å favour opposed spins, yet this order has half of them parallel. So a non-collinear order, which this search leaves out, is likely to be lower.", "Without a U, the gap in r²SCAN of a compound with moments on an open d shell can be several times too narrow.", "The ground state leaves out spin–orbit coupling, which is strong on Ru, and can change or remove the moments, and with them the order and any gap."]}}